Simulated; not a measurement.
{"formula": "CaBeAsF", "space_group": "P4/nmm", "property": "refractive index and optical absorption", "method": {"name": "r²SCAN by independent particles, moved to HSE06's gap, without excitons, local fields, phonons or spin–orbit coupling", "program": "dft", "known_error": "In our tests on 54 crystals with direct gaps over 1.2 eV, it missed the refractive index measured below the gap by 3% on average, while Abbe numbers were about a quarter too high, and absorption near the edge was often only half the measured."}, "notes": ["The onsets share the error of HSE06's gap. In our tests on 150 semiconductors to which it gave 1 to 4 eV, HSE06 missed the measured gap by 0.3 eV on average, and was up to about 1 eV too narrow in ionic ones.", "The remaining notes are on the crystal's structure and ground state.", "The gap in r²SCAN is typically 20 to 30% too narrow, by our tests."], "caution": "Some of these results are doubtful; see the notes after them.", "structure": {"origin_choice": 2, "cell": {"a": 3.793, "c": 8.626}, "sites": [["Ca", "2c", 0.25, 0.25, 0.3457], ["Be", "2a", 0.75, 0.25, 0], ["As", "2c", 0.25, 0.25, 0.8436], ["F", "2b", 0.75, 0.25, 0.5]], "relaxed_in": "r²SCAN", "starting_structure": "a calculated one, made by putting other elements into a structure from the Materials Project or the Crystallography Open Database and relaxing it with the learned potential PET-OMat"}, "values": {"refractive_index_at_long_wavelengths": 2.58, "electronic_permittivity": 6.63, "refractive_index_at_589_nm": 2.78, "refractive_index_at_589_nm_by_polarisation": {"across c": 2.89, "along c": 2.55}, "birefringence_at_long_wavelengths": 0.237, "birefringence_at_589_nm": 0.339, "abbe_number": null, "onset_of_direct_absorption_at_1_per_μm_eV": 2.77, "onset_above_band_gap_eV": 0.96, "onset_of_direct_absorption_at_10_per_μm_eV": 3.38, "direct_absorption_at_589_nm_per_μm": 0.038, "efficiency_of_an_ideal_solar_cell_0.5_μm_thick_by_direct_absorption_percent": 7.3}, "ground_state": {"method": "r²SCAN", "program": "dft", "energy_above_hull_meV_per_atom": 0, "magnetic_order": "none"}, "notes_on_the_results": {"notes": ["Every transition is moved up by 0.25 eV, which makes the least direct gap 1.81 eV, as in HSE06. That is also its band gap.", "The transition across r²SCAN's least direct gap, at Γ, is forbidden or nearly so: its Kane energy 2|p|²/m is under 0.01 eV. The first transition at that point whose mean Kane energy is 1 eV or more lies 1.41 eV higher.", "Direct absorption that is under 1 per μm, but can still matter in a thick piece, begins at the least direct gap of 1.81 eV.", "Some polarisation reaches 1 per μm at 2.75 eV, and at 3.33 eV all of them do, a spread of 0.58 eV. By axis, it is first reached at 2.75 eV across c and 3.33 eV along c.", "Up to 9 eV, the mean ε₂, smoothed by 0.1 eV, has a peak of 19 at 5.6 eV.", "Light of 589 nm lies above the direct gap, so the index there is the real part of a complex one, which we haven't tested and which can change fast with the wavelength. The mean index rises by 0.1886 from 656 to 486 nm, for an Abbe number of 9.4, which doesn't count, since the crystal absorbs at or near those wavelengths.", "Sunlight (AM1.5G) offers 19.3 mA/cm² above the band gap of 1.81 eV, of which a film 500 nm thick on a mirror, with no reflection at its front, absorbs 5.3. With only the radiative loss of a perfect absorber with that gap, a film's efficiency would be 7.3%.", "Spin–orbit coupling, which is left out, narrows the least direct gap by 0.10 eV, and may move the onsets by as much."]}, "run_times": {"this_property": ["HSE06 single point (8 atoms, 72 k-points): 7 s on 16 vCPUs (AMD EPYC).", "r²SCAN single point with independent-particle optics (8 atoms, 128 k-points, 71 bands, k·p interpolation between the k-points): 19 s on 4 vCPUs (AMD EPYC).", "r²SCAN single point with independent-particle optics (8 atoms, 128 k-points, 1 k-point for the optics, 23 empty bands): 6 s on 4 vCPUs (AMD EPYC).", "Together these used 3.5 vCPU-minutes."]}}